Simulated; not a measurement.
{"formula": "C12H8Eu2N4O14", "space_group": "C2/c", "property": "magnetic ordering temperature, exchange couplings and magnons", "method": {"name": "r²SCAN+U (U = 5.4 eV on Eu) linear response, with a classical Monte Carlo", "program": "The DFT code and UppASD 6.0.2", "known_error": "Our tests had too few crystals with such spins to give its error."}, "notes": ["These values belong to the calculated collinear order, which may well not be the real one, and another order would have others.", "The spins are turned slightly, with all the electrons free to relax, and the energy is mapped on E = −Σ J e·e over pairs of unit vectors, so a positive J favours parallel spins.", "The response is on a k-mesh of 30 points, with 812 empty bands and a smearing of 0.05 eV.", "The Curie–Weiss temperature is much rougher than an ordering temperature, and can have the wrong sign where couplings compete.", "With the same couplings, quantum spins S would have mean-field and Curie–Weiss temperatures (S + 1)/S times as large as these classical ones.", "The model leaves out the spins' dipolar energy, which matters where they order at a few kelvin.", "With a U the couplings and magnons may still be too strong. Classical spins order too low, which can hide that in the temperature.", "The remaining notes are on the crystal's structure and ground state.", "r²SCAN puts Eu's filled 4f levels too high, which narrows the gap of a compound of divalent Eu or closes it, and its volume can be 5% too small. It also binds trivalent Eu too weakly, by about 0.6 eV for each Eu atom beyond its usual error, in our test against measurement.", "Beside the open 4f shell of trivalent Ce, Eu or Yb, the gap in r²SCAN+rVV10 usually opens at the 4f levels, and was 4 to 8 times too narrow in our tests on five oxides.", "r²SCAN+rVV10 can choose the wrong magnetic order, or give one to a crystal that really has none."], "caution": "Some of these results are doubtful; see the notes after them.", "values": {"curie_temperature_K": null}, "structure": {"cell": {"a": 21.088, "b": 6.735, "c": 12.999, "beta": 104.47}, "sites": [["Eu", "8f", 0.1491, 0.0638, 0.1198], ["C", "8f", 0.0037, 0.0675, 0.9536], ["C", "8f", 0.0877, 0.4691, 0.2602], ["C", "8f", 0.1302, 0.3886, 0.4273], ["C", "8f", 0.1372, 0.2336, 0.3608], ["C", "8f", 0.1546, 0.4273, 0.5424], ["C", "8f", 0.171, 0.0409, 0.3815], ["O", "8f", 0.0465, 0.101, 0.6187], ["O", "8f", 0.0604, 0.1327, 0.9599], ["O", "8f", 0.1581, 0.3943, 0.0708], ["O", "8f", 0.1711, 0.2845, 0.6063], ["O", "8f", 0.1751, 0.0554, 0.7993], ["O", "8f", 0.1942, 0.0219, 0.9736], ["O", "8f", 0.2366, 0.3972, 0.8092], ["N", "8f", 0.0985, 0.4653, 0.8607], ["N", "8f", 0.1107, 0.2869, 0.2571], ["H", "8f", 0.0643, 0.4403, 0.6929], ["H", "8f", 0.0849, 0.3305, 0.8859], ["H", "8f", 0.2181, 0.3978, 0.7322], ["H", "8f", 0.2167, 0.2753, 0.8292]], "relaxed_in": "r²SCAN+rVV10", "starting_structure": "a measured one from the Crystallography Open Database"}, "ground_state": {"method": "r²SCAN+rVV10", "program": "dft", "energy_above_hull_meV_per_atom": 109, "magnetic_order": "ferromagnetic", "kind_of_order_is_decided_in_this_method": false}, "notes_on_the_results": {"notes": ["None of the figures below is given as a value, since its Eu has the moment of the trivalent ion, whose real orbital moment cancels its spin, so that the real crystal may lack the model's spins on Eu.", "In this calculation it is an insulator. Its spins are Eu 6.00 μB, with what they induce around them.", "The chief couplings in meV, each with the first atom's number of such neighbours: Eu–Eu +0.01 (2 at 5.81 Å), −0.05 (1 at 6.34 Å).", "All of one atom's couplings add up to: Eu −0.05 meV. The model fades them out between 7 and 14 Å, and each sum is of the faded ones, though the chief couplings are given whole.", "Cooled in UppASD, the model ends in another collinear order, 0.06 meV per spin below this order. In that state the Eu–Eu pairs at 6.34 Å that are parallel in this order have a mean cosine of −1.00, and the Eu–Eu pairs at 6.56 Å that are parallel in this order have a mean cosine of −1.00.", "In a classical Monte Carlo (UppASD) the cooled state orders at 0.08 K, against 0.28 K in mean field. That state isn't the collinear order that was calculated. Couplings from small turns may not hold so far from the calculated order, so they suggest only that turning some spins would lower it. The Curie–Weiss temperature is −0.20 K for these classical spins.", "In our tests this response put near neighbours' couplings up to about 4 meV too far in favour of the order that it started from. With couplings as weak as these, that can decide whether the order is stable, and raise its temperature and its magnons' energies and speeds.", "The remaining notes are on the crystal's structure and ground state.", "Its Eu has a moment of about 6 μB, which marks it as trivalent, or nearly so. The real trivalent ion has no moment in its ground state, since its orbital moment, which is left out here, cancels its spin. r²SCAN+rVV10 also puts its one empty majority-spin 4f level at or just above the Fermi level, which closes any real gap or makes it far too narrow.", "The magnetic order is undecided, since the lowest states are too close to rank with confidence."]}, "run_times": {"this_property": ["r²SCAN+U single point (80 atoms, 25 k-points, spin-polarised, light settings): 25 s on 16 vCPUs (AMD EPYC).", "r²SCAN+U single point with exchange couplings (80 atoms, 30 k-points, spin-polarised): 33 min on 32 vCPUs (Intel Xeon).", "UppASD, classical Heisenberg Monte Carlo temperature scan with the model's ground state (4 spins and 90 couplings per cell, supercells of some thousands of spins): 44 s on 16 vCPUs (AMD EPYC).", "Together these used 18 vCPU-hours."]}}